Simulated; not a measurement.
{"formula": "CdBeBr4", "space_group": "P-42c", "property": "orbital make-up of the electronic states", "method": {"name": "r²SCAN+rVV10, with Löwdin's projections of the states", "program": "our DFT code", "known_error": "In our tests on 61 crystals, our DFT code and VASP agreed within 0.05 eV on a centre and 1 point on a share nine times in ten, but another choice of orbitals often changes a share by 10 to 60% of itself, and typically moves a centre by 0.1 eV, or by 0.3 for an early metal's d and 0.7 for a metal's p."}, "notes": ["Our DFT code projects the states on free atoms' orbitals, made orthogonal by Löwdin's method, and our own script averages over energy, so counts and shares are approximate.", "A shell's centre is the mean energy of the middle 80% of its filled states, over all its element's atoms, and its marks are the means around their 10% and 90% points. Its count includes its share of the bonds, so a formally empty shell has one too.", "In our tests against measurement (in arXiv:1505.05245 and arXiv:2007.11150), r²SCAN put the d states of Zn and Cd 1.6 to 3.2 eV too high.", "Energies are from the valence-band top, and states are counted down to −17 eV. A shell may have gaps between its marks, so its centre is a mean and needn't be a level. Weight in a distant band can pull a mark far out, and the centre too.", "The shares of the highest filled and the lowest empty state are means over any states that are degenerate with them. Those within 0.3 eV can differ, since a flatter band nearby can outweigh that state.", "These states are calculated without spin–orbit coupling, which would split Br 4p.", "The remaining notes are on the crystal's structure and ground state.", "The gap of a halide in r²SCAN+rVV10 is typically 25 to 35% too narrow, by our tests."], "caution": "Some of these results are doubtful; see the notes after them.", "values": {"filled_shells": {"Cd 4d": {"electrons_per_atom": 10.0, "centre_eV": -7.11, "lower_mark_eV": -7.2, "upper_mark_eV": -6.8}, "Br 4p": {"electrons_per_atom": 5.4, "centre_eV": -1.47, "lower_mark_eV": -3.5, "upper_mark_eV": -0.3}}, "shares_within_0.3_eV_of_the_valence_band_top_percent": {"Br 4p": 98, "Cd 4d": 1, "the rest": 1}, "shares_within_0.3_eV_of_the_conduction_band_bottom_percent": {"Br 4p": 21, "the rest": 79}, "shares_of_the_highest_filled_state_percent": {"Br 4p": 99, "Cd 4d": 1, "the rest": 1}, "shares_of_the_lowest_empty_state_percent": {"Br 4p": 19, "the rest": 81}}, "structure": {"cell": {"a": 5.807, "c": 10.43}, "sites": [["Cd", "2e", 0, 0, 0], ["Be", "2b", 0.5, 0, 0.25], ["Br", "8n", 0.2392, 0.2914, 0.636]], "relaxed_in": "r²SCAN+rVV10", "starting_structure": "a calculated one, made by putting other elements into a structure from the Materials Project or the Crystallography Open Database and relaxing it with the learned potential PET-OMat"}, "ground_state": {"method": "r²SCAN+rVV10", "program": "our DFT code", "energy_above_hull_meV_per_atom": 40, "magnetic_order": "none"}, "notes_on_the_results": {"notes": ["The rest of the states lies in shells that aren't named, such as most elements' outer s, or in no orbital, as between the atoms. At the conduction-band bottom it is so large that the named shells are a poor description. Most metals' empty p shells aren't projected on, so their neighbours' counts and shares take in part of that weight."]}, "run_times": {"this_property": ["Our DFT code, r²SCAN+rVV10 single point with density of states (12 atoms, 75 k-points, 600-point k-mesh for the density of states): 41 s on 16 vCPUs (Intel Xeon)."]}}